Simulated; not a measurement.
{"formula": "Tl4AcNp3O12", "space_group": "Im-3m", "property": "band gap", "method": {"name": "HSE06, without phonons or spin–orbit coupling", "program": "dft", "known_error": "We have no test on such magnets, and in our tests on four magnetic dioxides of actinides HSE06 missed the measured gap by 0.3 eV on average."}, "notes": ["Spin–orbit coupling, which is left out, may narrow this gap.", "In our tests on 202 insulators with thallium, it took 0.15 eV off the gap in the median, and up to 1.0.", "HSE06 with spin–orbit coupling isn't set up here for magnets.", "The remaining notes are on the crystal's structure and ground state.", "A partly filled 5f shell has several states in r²SCAN, and a calculation can end in one that is up to 0.1 eV per atom above the lowest, with another gap and another ranking of the magnetic orders.", "The ground state's moments on neptunium are the spins alone, without the orbital moments that spin–orbit coupling brings. The real moments on neptunium, and their order, may be quite different, or they may vanish.", "r²SCAN puts the filled 5f levels of neptunium too high and the empty ones too low, so the real gap may be much wider than r²SCAN's, as it was by 1.5 to 2 eV in our tests of three dioxides.", "The ground state's band edges weren't searched for again with spin–orbit coupling, so its gap with that may be too wide. The ground state's two gaps alone don't show whether spin–orbit coupling has inverted the bands.", "r²SCAN can choose the wrong magnetic order, or give one to a crystal that really has none."], "caution": "Some of these results are doubtful; see the notes after them.", "values": {"band_gap_eV": 2.76, "gap_type": null, "least_direct_gap_eV": null, "band_gap_with_spin_orbit_eV": null}, "structure": {"cell": {"a": 8.783}, "sites": [["Tl", "8c", 0.25, 0.25, 0.25], ["Ac", "2a", 0, 0, 0], ["Np", "6b", 0, 0.5, 0.5], ["O", "12d", 0.25, 0, 0.5], ["O", "12e", 0.2775, 0, 0]], "relaxed_in": "r²SCAN", "starting_structure": "a calculated one from the Alexandria database"}, "ground_state": {"method": "r²SCAN", "program": "dft", "energy_above_hull_meV_per_atom": 43, "band_gap_eV": 0.58, "band_gap_with_spin_orbit_eV": 0.33, "magnetic_order": "antiferromagnetic", "kind_of_order_is_decided_in_this_method": false}, "notes_on_the_results": {"notes": ["Whether the gap is direct is left open, since the calculated cell, of 40 atoms, is nearly 8 copies of a smaller one, whose bands it folds together.", "HSE06's state is the lower of two that were found with the d or f orbitals filled differently, by 4 meV per atom.", "The remaining notes are on the crystal's structure and ground state.", "The magnetic order is undecided, since the lowest states are too close to rank with confidence.", "The gap depends on the order: in r²SCAN and on the same k-points, another state, with a net moment of 2.0 μB per formula unit, has a gap that is 0.13 eV narrower.", "In its magnetic order, a distortion shifts atoms by up to 0.09 Å, which is averaged out in the structure that is given."]}, "run_times": {"this_property": ["HSE06 single point, 2 runs (40 atoms, 8 k-points, spin-polarised): 7.7 to 13 min each on 32 vCPUs (Intel Xeon).", "PBEsol+U single point, 2 runs (40 atoms, 4 k-points, spin-polarised): 54 to 60 s each on 4 vCPUs (Intel Xeon).", "PBEsol+U search for the lowest filling of the orbitals (40 atoms, 4 k-points, spin-polarised, light settings): 4.7 min on 16 vCPUs (Intel Xeon).", "Together these used 12 vCPU-hours."]}}